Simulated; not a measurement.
{"material": "amorphous SiO₂/largely crystalline HfO₂ with an oxide layer of 75% Ti and 25% Lu", "family": "dipole layers between amorphous silica and largely crystalline hafnia", "design": {"dopant": "Ti", "codopant": "Lu", "share": 25}, "added_cations_1e14_per_cm2": {"Lu": 1.81, "Ti": 5.44}, "method": "Learned potentials made this structure. NEP89 quenched the two films, and PET-MAD relaxed them, and then, with every mass set to 25 u, melted the middle of the stack at 5000 K, held it at 3200 K for 4.5 ps, cooled it to 1400 K in 9 ps and then to 100 K, and relaxed it. r²SCAN at 500 eV (PAW, Γ point, dipole correction) then relaxed it for up to 12 steps, towards 0.12 eV/Å. Atoms tagged 0 stayed where the potentials put them, and those tagged 2 moved as one body. The undoped stacks' and crystalline oxides' values were calculated beforehand in the DFT code, with the same PAW files. A threshold shift is the vacuum step of a blank, which is the same stack with a layer of HfO₂, less this stack's.", "check_against_measurements": "This method missed its check: for six elements, differences between mean shifts were 0.32 V off, where 0.25 was allowed and predicting no change gives 0.44. That supports a large change's direction, and not its size. The other quantities are unchecked. No measured shift was compared for Lu. Measured with Ti alone, in other stacks: about +0.25 V for 1 nm of its oxide (Maeng et al., Applied Physics Letters 96, 082905, 2010).", "limits": "There is no silicon channel, gate metal or fixed charge, and the layer was put at the interface by hand. The potentials have no explicit long-range electrostatics. PET-MAD's energies favour large dipoles more than r²SCAN's do, so it probably exaggerates differences between layers. The slab's free faces can set its gap. The melt's height is fixed by an assumed volume for each oxide, which the added thickness mostly repeats.", "note": "This is one small glass. Its step scatters from glass to glass by 0.6 to 1.2 V, depending on the layer, so only the mean of many is a prediction. A state's shares are as the DFT code divides it among the atoms, and another division would give other shares.", "zero_of_the_shifts": "The blank only adds HfO₂ to HfO₂, which should shift nothing, yet its vacuum step lies 0.26 ± 0.05 V from that of the stack with no layer, for an unknown cause. So the zero of these shifts is unsure by about that much, and those from the blank were mostly more negative than the measured ones. This layer's mean shift is negative from the blank and positive from the stack with no layer, so the calculation doesn't show which way it moves a threshold.", "threshold_shift_of_all_cells_V": {"mean": -0.099, "standard_error": 0.064, "cells": 126, "mean_from_the_stack_with_no_layer": 0.167}, "left_out_of_the_mean_because": "the gap was under 0.2 eV", "r2SCAN": {"vacuum_step_hafnia_less_silica_eV": -3.258, "slab_gap_eV": 0.047, "highest_filled_state_shares": {"O": 0.95, "Si": 0.05, "Hf": 0.0, "Ti": 0.0, "Lu": 0.0}, "lowest_empty_state_shares": {"O": 0.25, "Si": 0.0, "Hf": 0.07, "Ti": 0.67, "Lu": 0.01}, "threshold_shift_V": 2.51, "largest_force_left_eV_per_angstrom": 0.082, "dopants": {"Lu": {"effective_coordination_number": 5.22, "oxygen_bond_angstrom": 2.237, "share_of_its_oxygens_on_Si": 0.4, "share_of_its_oxygens_on_Hf": 0.5}, "Ti": {"effective_coordination_number": 4.37, "oxygen_bond_angstrom": 1.863, "share_of_its_oxygens_on_Si": 0.3, "share_of_its_oxygens_on_Hf": 0.61}}, "Si_O_Si_bridges": 41, "oxygens_on_one_Si": 14, "O_O_bonds": 0}, "structure_from_the_learned_potentials": {"cell_angstrom": [10.5, 10.5, 29.0], "elements": "O Si Si O Si Si O O O O O O O O Si Si O Si O O Si O Si O O O O O O O O O Si Si Si Si O Si O O O O O O O O O Si Si Si O O Si O Si Si Si O O Si O Si O O O O O O O O Si O O O O Hf O Hf Hf O O Hf O O Hf O O O O O O O O O Hf O O O O Hf Hf O Hf Hf Hf O O Hf O Hf O O Hf Hf Hf O Hf O Hf Hf O Hf O O O O O O O O O O O O Hf O O Hf O O Hf Hf O O O Ti Ti O Lu O O Ti O Ti O O O O Ti O O Lu O Ti O O O", "tags": "00111101010010011110101010000111100000111001111110000100010111100000100121211221211121122222111212121221122221222221121211111112212111122221121211111111111111111111111", "positions_angstrom": [[3.792, 8.636, 7.704], [7.759, 6.128, 5.971], [8.626, 1.033, 8.747], [6.311, 8.036, 18.471], [10.262, 8.846, 8.8], [1.313, 8.549, 11.491], [2.529, 9.743, 5.775], [4.412, 5.196, 9.968], [0.84, 8.974, 7.578], [9.586, 7.406, 8.905], [9.82, 1.981, 8.107], [0.315, 0.647, 6.087], [0.464, 9.081, 10.229], [5.934, 2.507, 5.681], [5.158, 8.145, 8.446], [5.782, 10.329, 11.947], [9.562, 1.821, 16.959], [3.081, 1.674, 8.966], [4.428, 3.45, 12.075], [5.305, 6.587, 8.063], [1.937, 0.905, 11.873], [7.894, 6.068, 7.582], [5.274, 4.171, 10.868], [7.062, 10.428, 5.635], [6.533, 4.893, 11.61], [6.581, 5.103, 5.523], [7.075, 1.338, 7.833], [5.059, 8.904, 5.398], [7.426, 7.683, 5.562], [5.136, 8.182, 10.059], [2.702, 7.9, 10.988], [5.917, 3.02, 9.962], [9.754, 2.058, 12.937], [0.003, 4.905, 6.11], [1.467, 10.311, 6.86], [2.9, 5.617, 5.904], [6.392, 8.9, 7.703], [5.436, 4.038, 5.988], [10.024, 4.621, 17.688], [9.098, 5.607, 12.837], [7.738, 1.346, 10.01], [0.161, 3.307, 5.957], [8.515, 2.015, 5.784], [8.729, 2.906, 12.022], [1.576, 9.893, 12.361], [0.608, 1.822, 12.074], [2.854, 3.223, 9.095], [8.643, 0.604, 17.544], [6.025, 1.517, 9.374], [7.073, 1.446, 6.215], [10.377, 5.223, 7.709], [4.625, 1.343, 8.412], [3.629, 8.592, 6.068], [8.865, 5.059, 9.904], [6.535, 8.962, 6.064], [9.963, 1.967, 6.487], [4.356, 5.309, 8.328], [2.997, 1.399, 13.016], [9.2, 5.596, 5.389], [4.378, 2.229, 13.086], [2.657, 0.959, 10.443], [4.26, 7.959, 11.419], [9.126, 10.011, 8.585], [1.372, 5.433, 5.436], [4.016, 4.548, 5.317], [2.956, 5.472, 7.53], [5.168, 4.098, 7.604], [2.117, 0.875, 7.934], [1.162, 7.246, 15.118], [3.246, 7.139, 5.497], [9.157, 5.873, 8.562], [7.166, 9.61, 12.334], [4.327, 7.506, 23.683], [9.963, 7.515, 17.61], [0.83, 10.321, 23.638], [2.592, 8.005, 19.266], [4.053, 6.521, 19.609], [0.829, 3.701, 22.148], [4.33, 8.952, 22.161], [7.784, 9.205, 20.085], [6.081, 5.116, 21.666], [2.523, 4.602, 19.415], [2.213, 2.356, 18.843], [10.274, 5.346, 15.333], [4.328, 3.7, 22.15], [9.022, 8.013, 14.303], [3.233, 1.303, 16.551], [6.081, 10.366, 21.676], [0.828, 5.066, 23.623], [7.827, 10.32, 23.637], [7.831, 5.067, 23.623], [2.579, 5.115, 21.667], [4.963, 1.249, 19.464], [2.572, 4.858, 17.421], [0.798, 6.169, 17.005], [7.826, 2.262, 23.679], [6.415, 6.824, 16.082], [7.826, 7.507, 23.681], [7.737, 4.093, 15.956], [6.078, 6.362, 23.253], [9.41, 4.836, 19.557], [4.327, 2.26, 23.681], [0.829, 8.954, 22.163], [6.028, 2.972, 19.028], [3.039, 0.864, 19.82], [2.58, 2.586, 21.866], [9.579, 7.84, 21.871], [7.829, 8.954, 22.162], [9.578, 10.366, 21.681], [6.094, 6.465, 19.718], [6.078, 7.839, 21.87], [2.578, 10.367, 21.678], [9.578, 6.361, 23.253], [9.577, 1.119, 23.262], [2.578, 6.362, 23.253], [0.71, 3.949, 20.104], [9.535, 8.394, 19.31], [0.829, 2.263, 23.678], [6.083, 10.009, 19.336], [6.078, 1.115, 23.26], [9.692, 10.234, 18.408], [8.093, 9.678, 14.057], [4.608, 5.1, 15.442], [7.321, 1.097, 18.433], [1.34, 6.293, 19.186], [5.472, 9.949, 17.21], [9.891, 2.946, 14.298], [9.578, 2.587, 21.867], [4.333, 10.318, 23.635], [4.645, 6.825, 12.491], [4.33, 5.066, 23.623], [0.842, 8.683, 20.104], [0.978, 10.222, 15.901], [8.059, 10.024, 16.364], [3.384, 3.344, 16.212], [9.58, 5.115, 21.665], [6.077, 2.587, 21.867], [7.827, 3.702, 22.148], [2.579, 7.841, 21.871], [2.261, 10.185, 18.533], [1.247, 1.233, 17.185], [2.579, 1.117, 23.261], [8.334, 6.56, 19.694], [0.829, 7.507, 23.682], [4.396, 3.758, 20.014], [9.614, 3.692, 15.884], [6.19, 4.924, 16.437], [0.555, 7.47, 12.427], [4.595, 0.266, 15.322], [6.174, 9.088, 14.856], [4.471, 2.556, 14.655], [1.93, 8.728, 15.781], [5.569, 1.057, 13.071], [6.643, 8.659, 16.642], [5.564, 0.404, 10.491], [6.31, 5.088, 18.364], [1.35, 2.937, 16.131], [7.834, 3.643, 19.947], [10.15, 6.708, 13.815], [5.244, 3.213, 17.217], [2.363, 7.759, 17.309], [4.817, 7.134, 14.497], [3.555, 8.893, 15.007], [8.307, 4.6, 11.569], [9.194, 0.653, 13.504], [4.539, 9.344, 12.274], [4.248, 9.226, 20.03]]}, "structure_after_r2SCAN": {"cell_angstrom": [10.5, 10.5, 29.0], "elements": "O Si Si O Si Si O O O O O O O O Si Si O Si O O Si O Si O O O O O O O O O Si Si Si Si O Si O O O O O O O O O Si Si Si O O Si O Si Si Si O O Si O Si O O O O O O O O Si O O O O Hf O Hf Hf O O Hf O O Hf O O O O O O O O O Hf O O O O Hf Hf O Hf Hf Hf O O Hf O Hf O O Hf Hf Hf O Hf O Hf Hf O Hf O O O O O O O O O O O O Hf O O Hf O O Hf Hf O O O Ti Ti O Lu O O Ti O Ti O O O O Ti O O Lu O Ti O O O", "tags": "00111101010010011110101010000111100000111001111110000100010111100000100121211221211121122222111212121221122221222221121211111112212111122221121211111111111111111111111", "positions_angstrom": [[3.792, 8.636, 7.704], [7.759, 6.128, 5.971], [8.616, 1.033, 8.734], [6.499, 8.555, 18.459], [10.252, 8.859, 8.785], [1.342, 8.737, 11.456], [2.529, 9.743, 5.775], [4.423, 5.276, 9.963], [0.84, 8.974, 7.578], [9.612, 7.402, 8.929], [9.82, 1.981, 8.107], [0.315, 0.647, 6.087], [0.443, 9.187, 10.211], [5.934, 2.507, 5.681], [5.158, 8.145, 8.446], [5.873, 10.498, 11.992], [9.726, 2.315, 16.906], [3.081, 1.728, 8.941], [4.368, 3.516, 11.944], [5.305, 6.587, 8.063], [1.98, 1.063, 11.884], [7.894, 6.068, 7.582], [5.289, 4.223, 10.801], [7.062, 10.428, 5.635], [6.512, 4.94, 11.626], [6.581, 5.103, 5.523], [7.075, 1.338, 7.833], [5.059, 8.904, 5.398], [7.426, 7.683, 5.562], [5.198, 8.251, 10.059], [2.772, 8.172, 10.982], [5.978, 3.09, 9.91], [9.892, 2.352, 12.962], [0.003, 4.905, 6.11], [1.467, 10.311, 6.86], [2.9, 5.617, 5.904], [6.392, 8.9, 7.703], [5.436, 4.038, 5.988], [10.185, 5.114, 17.627], [9.044, 5.866, 12.847], [7.739, 1.342, 10.008], [0.161, 3.307, 5.957], [8.515, 2.015, 5.784], [8.785, 3.08, 12.046], [1.528, 10.068, 12.38], [0.734, 2.086, 12.102], [2.913, 3.265, 9.084], [8.804, 1.099, 17.48], [6.018, 1.562, 9.357], [7.073, 1.446, 6.215], [10.377, 5.223, 7.709], [4.625, 1.343, 8.412], [3.629, 8.592, 6.068], [8.84, 5.091, 9.918], [6.535, 8.962, 6.064], [9.963, 1.967, 6.487], [4.356, 5.309, 8.328], [3.062, 1.488, 13.056], [9.2, 5.596, 5.389], [4.393, 2.397, 13.037], [2.667, 1.021, 10.453], [4.321, 8.068, 11.406], [9.099, 10.006, 8.557], [1.372, 5.433, 5.436], [4.016, 4.548, 5.317], [2.956, 5.472, 7.53], [5.168, 4.098, 7.604], [2.117, 0.875, 7.934], [1.203, 7.747, 15.065], [3.246, 7.139, 5.497], [9.157, 5.873, 8.562], [7.326, 9.905, 12.331], [4.504, 8.11, 23.622], [10.075, 7.962, 17.608], [1.007, 10.924, 23.577], [2.742, 8.562, 19.178], [4.218, 7.091, 19.505], [1.006, 4.305, 22.087], [4.507, 9.556, 22.1], [7.951, 9.79, 20.033], [6.259, 5.72, 21.606], [2.708, 5.162, 19.318], [2.406, 2.945, 18.796], [10.49, 5.744, 15.261], [4.506, 4.304, 22.09], [9.072, 8.305, 14.273], [3.42, 1.82, 16.578], [6.258, 10.969, 21.616], [1.006, 5.67, 23.562], [8.004, 10.924, 23.577], [8.008, 5.671, 23.562], [2.757, 5.718, 21.606], [5.146, 1.816, 19.419], [2.727, 5.397, 17.324], [0.945, 6.678, 16.923], [8.004, 2.866, 23.618], [6.544, 7.295, 16.057], [8.004, 8.111, 23.621], [7.919, 4.566, 15.904], [6.255, 6.966, 23.192], [9.595, 5.407, 19.479], [4.504, 2.864, 23.62], [1.006, 9.558, 22.103], [6.215, 3.514, 18.952], [3.217, 1.448, 19.757], [2.757, 3.19, 21.805], [9.756, 8.443, 21.811], [8.006, 9.557, 22.101], [9.755, 10.97, 21.621], [6.267, 6.952, 19.653], [6.255, 8.443, 21.81], [2.756, 10.971, 21.618], [9.755, 6.965, 23.192], [9.754, 1.723, 23.202], [2.756, 6.966, 23.192], [0.885, 4.532, 20.052], [9.684, 8.928, 19.264], [1.006, 2.866, 23.617], [6.241, 10.556, 19.263], [6.256, 1.719, 23.199], [9.863, 10.748, 18.351], [8.232, 10.011, 14.051], [4.784, 5.55, 15.348], [7.495, 1.633, 18.36], [1.523, 6.838, 19.111], [5.614, 10.432, 17.207], [10.037, 3.339, 14.257], [9.755, 3.191, 21.807], [4.51, 10.922, 23.574], [4.613, 6.905, 12.477], [4.507, 5.67, 23.563], [1.0, 9.218, 20.048], [1.158, 10.758, 15.844], [8.207, 10.487, 16.351], [3.553, 3.839, 16.118], [9.757, 5.718, 21.605], [6.254, 3.191, 21.806], [8.005, 4.305, 22.088], [2.757, 8.444, 21.81], [2.394, 10.754, 18.521], [1.423, 1.736, 17.135], [2.756, 1.721, 23.2], [8.469, 7.107, 19.688], [1.006, 8.11, 23.621], [4.602, 4.352, 19.949], [9.788, 4.113, 15.834], [6.358, 5.405, 16.346], [0.638, 7.6, 12.372], [4.724, 0.69, 15.338], [6.319, 9.548, 14.849], [4.525, 2.916, 14.554], [2.026, 9.215, 15.645], [5.603, 1.238, 13.106], [6.787, 9.11, 16.632], [5.516, 0.53, 10.554], [6.494, 5.606, 18.276], [1.524, 3.425, 16.067], [8.013, 4.217, 19.894], [10.162, 6.964, 13.748], [5.402, 3.728, 17.153], [2.435, 8.336, 17.232], [4.998, 7.64, 14.355], [3.702, 9.326, 14.98], [8.295, 4.759, 11.598], [9.39, 0.968, 13.616], [4.761, 9.361, 12.38], [4.409, 9.809, 19.975]]}, "run_times": ["melt and quench of 2 cells with the learned potential PET-MAD, 64 runs (167 atoms): 2,076 to 5,847 s each on 4 vCPUs (AMD EPYC, Intel Xeon).", "r²SCAN relaxation, 128 runs (167 atoms): 122 to 1,165 s each on 16 vCPUs (AMD EPYC, Intel Xeon).", "HSE06 single point, 4 runs (167 atoms): 754 to 1,381 s each on 16 vCPUs (Intel Xeon)."]}